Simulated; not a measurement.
{"formula": "NaNi2H3S2O10", "space_group": "C2/m", "property": "Bader charges", "method": {"name": "r²SCAN+U (U = 2.4 eV on Ni), with Bader's analysis of the density", "program": "our DFT code", "known_error": "In our tests on over 100 crystals, our DFT code's and VASP's mean charges of an element differed by 0.01 e in the median, and by about 0.3 e at most, in perchlorates, where our DFT code's match a calculation with all the electrons."}, "notes": ["Sites are numbered by element in the order of the structure's list, and are given only where an element's atoms differ by 0.05 e or more.", "A Bader charge is not an oxidation state: in a salt it's usually smaller, and in an alloy it also counts how the atoms share the space.", "Our own script averages the atoms' charges, and gives any maximum of the density on a bond between two like atoms of a non-metal or metalloid to those atoms.", "The remaining notes are on the crystal's structure and ground state.", "In our tests on oxides of divalent Mn or Ni, the gap in r²SCAN with a U was mostly too narrow, by up to 1.8 eV.", "r²SCAN+U can choose the wrong magnetic order, or give one to a crystal that really has none."], "caution": "The crystal's structure or ground state is in some doubt; see the notes after the results.", "values": {"mean_charges_e": {"Na": 0.92, "Ni": 1.41, "H": 0.65, "S": 4.07, "O": -1.38}, "charges_of_unlike_sites_e": {"O1": -1.25, "O2": -1.43, "O3": -1.41, "O4": -1.41}, "mean_basin_volumes_Å3": {"Na": 9.0, "Ni": 8.9, "H": 1.4, "S": 3.5, "O": 13.8}}, "structure": {"cell": {"a": 8.59, "b": 6.171, "c": 7.33, "beta": 114.88}, "sites": [["Na", "2a", 0, 0, 0], ["Ni", "4f", 0.25, 0.25, 0.5], ["H", "2c", 0, 0, 0.5], ["H", "4i", 0.1904, 0, 0.7316], ["S", "4i", 0.4085, 0, 0.2078], ["O", "4i", 0.1528, 0, 0.5863], ["O", "4i", 0.2798, 0, 1.0011], ["O", "4i", 0.3138, 0, 0.3428], ["O", "8j", 0.0165, 0.3024, 0.2516]], "relaxed_in": "r²SCAN+U (U = 2.4 eV on Ni)", "starting_structure": "a calculated one from the Materials Project"}, "ground_state": {"method": "r²SCAN+U", "program": "our DFT code", "energy_above_hull_meV_per_atom": 0, "magnetic_order": "ferromagnetic", "kind_of_order_is_decided_in_this_method": false}, "notes_on_the_results": {"notes": ["The remaining notes are on the crystal's structure and ground state.", "The magnetic order is undecided, since the lowest states are too close to rank with confidence.", "The gap depends on the order: in r²SCAN+U and on the same k-points, another state, with opposed spins and no net moment, has a gap that is 0.17 eV wider."]}, "run_times": {"this_property": ["Our DFT code, r²SCAN+U single point with Bader charges (18 atoms, 240 k-points, spin-polarised): 28 s on 16 vCPUs (AMD EPYC)."]}}